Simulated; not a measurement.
{"formula": "Ru2TaAl", "space_group": "P4/mmm", "property": "plasma frequency and Fermi velocity", "method": {"name": "r²SCAN", "program": "The DFT code and BoltzTraP2 26.3.1", "known_error": "In our tests on 28 metals, its plasma frequencies missed the measured ones by 13% in the median and were mostly too high, most of all in the magnets Fe and FeSn, at 1.7 and 2.6 times the measured."}, "notes": ["BoltzTraP2 interpolated the bands from 315 irreducible k-points. The sums over the Fermi surface are at 300 K, without spin–orbit coupling. The plasma frequency is Drude's, unscreened. All electrons are taken to have one mean free path λ, which isn't calculated. Correlations that make electrons heavier are left out."], "structure": {"cell": {"a": 4.31, "c": 3.123}, "sites": [["Ru", "2e", 0, 0.5, 0.5], ["Ta", "1a", 0, 0, 0], ["Al", "1c", 0.5, 0.5, 0]], "relaxed_in": "r²SCAN", "starting_structure": "a calculated one from the Open Quantum Materials Database"}, "values": {"plasma_frequency_eV": 2.42, "rms_fermi_velocity_1e5_m_per_s": 6.26, "resistivity_times_mean_free_path_1e-16_ohm_m2": 55.5, "lowest_plasma_frequency_eV": 1.96, "highest_plasma_frequency_eV": 3.14, "resistivity_times_mean_free_path_along_best_axis_1e-16_ohm_m2": 35.3, "resistivity_times_mean_free_path_along_worst_axis_1e-16_ohm_m2": 77.7}, "ground_state": {"method": "r²SCAN", "program": "dft", "energy_above_hull_meV_per_atom": 77, "magnetic_order": "none"}, "notes_on_the_results": {"notes": ["The plasma frequency is 1.96 eV in the ab plane and 3.14 along c, with a root mean square of 2.42. On their own k-mesh, these sums have 0.083 states per eV and atom at the Fermi level.", "The resistivity times λ is 77.7 × 10⁻¹⁶ Ω m² in the ab plane and 35.3 along c, with a harmonic mean of 55.5.", "The remaining notes are on the crystal's structure and ground state.", "The crystal lies 77 meV per atom above another structure of this formula, one from the Materials Project in space group Fm-3m."]}, "run_times": {"this_property": ["r²SCAN single point with band energies, 3 runs (4 atoms, 784 k-points): from 11 s (bands at 320 k-points) to 15 s (bands at 315 k-points) on 4 vCPUs (Intel Xeon), summing to 39 s.", "BoltzTraP2, band interpolation and Boltzmann transport, 2 runs (4 atoms, 4 bands): 5 s (315 irreducible k-points) and 6 s (135 irreducible k-points) on 4 vCPUs (AMD EPYC).", "Together these used 3.3 vCPU-minutes."]}}